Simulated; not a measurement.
{"formula": "Ba3V2O8", "space_group": "R-3m", "property": "point defect", "of": {"defect": "Si on V's site"}, "method": {"name": "HSE06 supercell at one k-point, with the atoms held where r²SCAN left them after a search in PBEsol, and corrected for its size", "program": "VASP 6.6.1, with our DFT code for the band gap and the permittivities, and pydefect 0.10.1 for the correction", "known_error": "Only two deep acceptors' levels were checked, which were 0.06 and 0.13 eV deeper than measured."}, "notes": ["Charges from +1 to −1 were calculated, in a supercell of 52 atoms whose images lie 9.8 Å apart. There, at one mean-value k-point, away from Γ, VASP relaxed eight defect structures with PBEsol, and then, with r²SCAN, the best at each charge that the defect held. A relaxation stops, often at its first step in the second functional, once it is predicted to gain under 4 meV more in the first or 8 meV in the second, and that gain is counted. One that runs out of steps may have up to 50 meV left. The size correction (after Kumagai and Oba) uses a static permittivity of 10 to 24 by axis.", "This Si has no valence electron left to give once the defect's charge is −1, so at +1 the further holes are on the host's atoms, some of which may have formed a new bond. Only the nearest neighbours are listed, so longer bonds may be left out.", "The remaining notes are on the crystal's structure and ground state.", "In our tests on thirteen oxides of pentavalent V, the gap in r²SCAN was from 13% narrower than the measured one to 30% wider, and more often wider."], "caution": "Some of these results are doubtful; see the notes after them.", "structure": {"cell": {"a": 5.79, "c": 21.344}, "sites": [["Ba", "3a", 0, 0, 0], ["Ba", "6c", 0, 0, 0.2051], ["V", "6c", 0, 0, 0.4072], ["O", "6c", 0, 0, 0.3276], ["O", "18h", 0.161, 0.839, 0.5657]], "relaxed_in": "r²SCAN", "starting_structure": "a measured one from the Crystallography Open Database"}, "values": {"host_band_gap_eV": 5.38, "stable_charges": [1, 0, -1], "transition_levels": [{"charges": "+1/0", "above_valence_band_eV": 0.76, "below_conduction_band_eV": 4.63}, {"charges": "0/-1", "above_valence_band_eV": 1.32, "below_conduction_band_eV": 4.06}]}, "ground_state": {"method": "r²SCAN", "program": "our DFT code", "energy_above_hull_meV_per_atom": 0, "magnetic_order": "none"}, "notes_on_the_results": {"notes": ["VASP then ran HSE06 on three of the defect's structures and on the perfect cell, with the atoms held. Those are the states that were stable in r²SCAN or might become so, and the hybrid hasn't tested any other charge. The valence-band top is the perfect cell's highest level, moved by r²SCAN's step from its k-point to the true top, and the gap of 5.4 eV is HSE06's by our DFT code.", "As the Fermi level rises through the gap, the defect's charge goes from +1 to 0, then −1. (+1/0) lies 0.76 eV above the valence-band top and 4.63 eV below the conduction-band bottom. (0/−1) lies 1.32 eV above the valence-band top and 4.06 eV below the conduction-band bottom.", "Counting from the valence-band top, the study from r²SCAN's energies, in the same gap, has (+1/0) at 0.42 eV; (0/−1) at 1.45 eV.", "At a charge of −1, it has 4 O at 1.65 Å, where V had 4 O at 1.71 Å. At a charge of 0, with one unpaired electron and 85% of the atoms' spin on two O, it has 4 O at 1.62 to 1.65 Å, where V had 4 O at 1.71 Å. At a charge of +1, it has 4 O at 1.57 to 1.70 Å, where V had 4 O at 1.71 Å, and lies 0.3 Å off the site.", "At a charge of 0, HSE06 leaves a force of 1.3 eV/Å, net of any in the perfect cell, on an atom, so that state might gain up to some tenths of an eV by relaxing.", "In the study in r²SCAN, the last hole at a charge of +1 is bound hardly more deeply, if at all, than one that traps itself in the perfect crystal, which gains 0.68 eV with its self-interaction avoided. So it may belong or pass to the host, and that charge may not be stable. In such a compound of V, HSE06's gap may be too wide as well as too narrow, and the levels' depths err with it."]}, "run_times": {"this_property": ["Our DFT code, r²SCAN single point (13 atoms, 4×4×4 k-mesh): 16 s on 4 vCPUs (Intel Xeon Platinum 8488C).", "Our DFT code, HSE06 single point with band energies (13 atoms, 25 k-points, bands at 3 k-points): 24 s on 16 vCPUs (AMD EPYC).", "Our DFT code, r²SCAN single point with band energies (13 atoms, 108 k-points, bands at 4 k-points): 6 s on 4 vCPUs (AMD EPYC).", "Our DFT code, r²SCAN DFPT Γ-point phonons, permittivity and Born charges with their ground state (13 atoms, 4×4×4 k-mesh, 4×4×4 k-mesh for the density and further k-points of its own for the field's response): 41 s on 4 vCPUs (AMD EPYC 9R45).", "pydefect, finite-size charge corrections, 9 runs: 2 to 3 s each on 4 vCPUs (Intel Xeon), summing to 19 s.", "Its runs, timed or not, include those on the perfect crystal, and the semilocal search for the defect's structures."]}}